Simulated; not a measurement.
{"film": "NiSi2", "face": "NiSi₂(111)", "precursor": "Ni(acac)2", "co_reactants": ["SiH4"], "abbreviations": {"Hacac": "acetylacetone (enol), C5H8O2", "acac": "acetylacetonate, C5H7O2"}, "about": "A calculated cycle of thermal atomic layer deposition (ALD), in growth on one face of the film itself, so it says nothing of nucleation on another material. Its values are calculated, and use a measurement only where they say so. The precursor and the process may never have been tried, and volatility wasn't calculated. * marks an adsorbed species, (g) a gas and (s) a solid. Formulas show which atoms are joined, and no multiple bonds.", "caveat": "In rev-vdW-DF2's tests of this slab with Cl, CO and an adatom, a finer k-mesh than the energies' moved an energy of adsorption by up to 0.02 eV (2.5%), a wider cell (where the site was the same) by 0.009 eV (1.1%), and more held layers by 0.01 eV (1.2%), where the percentages are of those energies' mean size.", "series": ["Thermal ALD on NiSi₂(111) with SiH4, in which the metal's precursor changes", "Thermal ALD on NiSi₂(111) from Ni(acac)2, in which the co-reactant changes", "Thermal ALD from Ni(acac)2 and SiH4, in which the film or its face changes"], "conditions": "Ni(acac)2 at 10 Pa for 2 s, then SiH4 at 100 Pa for 10 s, each followed by 5 s in vacuum.", "method": {"slab": "The slab was cut from the crystal at rev-vdW-DF2's lattice (a = 5.437 Å), and is 10.9 Å thick, with its lowest 50% of atoms held and Si outermost. In rev-vdW-DF2 it had the lowest surface energy of 18 endings of 9 low-index faces that aren't polar, each in its smallest cell, at chemical potentials midway between those of the film's equilibria with its two neighbouring solids.", "dft": "Plane-wave PAW DFT in our DFT code. Each adsorbed fragment and each step was calculated alone on a slab about 11 to 14 Å wide. Learned potentials proposed poses and paths, and rev-vdW-DF2 gave the structures and the adsorbates' harmonic vibrations. r²SCAN+rVV10, optB88-vdW and RPBE are single points on those. optB88-vdW is close kin to rev-vdW-DF2, so their agreement shows little. RPBE has no dispersion, and can leave a molecule unbound on those structures, which acts as a false barrier to its landing, so its kinetics means little for bulky precursors.", "network": "The steps were listed by rule: the loss of each ligand, the scissions of small fragments, chosen transfers of H and of ligands, and the ways to volatile products. A step outside that list may be faster. A metal complex or silane that any of our cycles doses is taken only in the pose in which it lands, even where a step makes it on the face. Some have a form that is lower by 0.2 to about 2 eV, so such a step can be far too slow. A larger ligand breaks down only by the one or two routes that a rough search with the learned potential PET-MAD found easiest, and takes H in one order. That choice matters: for one Ru precursor, adding other cycles' carbon fragments cut the growth 7 to 600 times, and the precursor's own deposition thousands of times.", "rates": "Harmonic transition-state theory, on the adsorbates' own modes less a saddle's lowest, with those under 50 cm⁻¹ raised to that, and ideal gases with their full entropy. There's no tunnelling, and equivalent paths count once. Diffusion and a molecule's landing in its adsorbed state are assumed to have no barrier. An atom joins or leaves a solid, with no barrier, as a bare adatom. On a flat face a lone one usually lies well above the solid, so the last ligand may leave more easily at a real step or island. A metal atom can also do so with one of the face's O, as at a kink, and in a further run with one halogen. Either can give etching, which may or may not be real. Where DFT's layers of a compound film's own elements, or of Al or Zn, gather into islands, atoms also pass straight between those and the solids, which can speed etching as well as growth, though a step's values are a lone adatom's. Other atoms first have to leave theirs.", "simulation": "Our own mean-field rate equations, with 15 sites a nm² and nothing fitted to measurements, ran from the clean face for up to 100 cycles. Residues can go on building up for thousands, so even a growth that isn't marked as still changing may later fall, or stop. By-products never return, one with a metal, Si or B but no C or H leaves no faster than its vapour pressure in that functional allows (where it isn't also a reactant, and the calculated solids and 100 Pa of O2 can make it up; RPBE's is often many powers of ten above the others', and can give false etching), and the face keeps its structure. In a cycle, residues stay on top and block the face, and a solid that their chemical potentials favour is only noted. The precursor was also run by itself, on the steps that all its cycles on this face share, and once more with its metal's carbides, nitrides, oxides and phosphides free to grow and one atomic layer of the film within reach. Any carbon of its own can also become graphite, with no barrier, in a third such run, and in no other. In those three its own O, and its N except on a nitride, are crowded as its other fragments are. No other solid has a surface of its own, so the model can miss the growth of an oxide that ends a real window. The cycles ended sooner only where they repeated exactly, or were very slow to integrate. Any others are marked as still changing if their deposit varied by over 5% plus 0.005 atoms a nm² in the last 30, unless they swing. A swing's mean can depend on the time steps. The metal and each calculated compound of the film's two elements can grow, with no barrier to nucleation or to mixing, though a bare metal atom reaches a compound only through its pure solid, and one atomic layer of the earlier film can react in each cycle, or in the whole of a reactant's run by itself. Many windows rest on that depth. Si or B that nothing takes up stays adsorbed, so its dose limits itself by assumption. Bare foreign adatoms that are under 1e-20 a site name no solid, unless the face also holds islands of them, or bare carbon chains.", "crowding": "A fragment's binding weakens as in DFT's layers of it, or of one with the same two or more atoms other than H, and steeply beyond the densest, which a small cell can make too sharp for a large ligand. Any other, and NH3, is raised by the layer's spreading pressure times its van der Waals footprint, and if it's volatile by at most its binding. Any attraction in DFT's layers is left out, unless single atoms gather into islands. A gas with a calculated vapour pressure counts as volatile above 1e-4 Pa, a sharp switch that can itself start or stop the growth. Only this cycle's own layers lend their curves, so another cycle on this face may crowd the same fragment differently. A molecule that may lie on top of the layer takes almost no room, so one that evaporates slowly can pile up past a layer. A metal complex's saddle is raised as its reactants are, and any other by the mean of its two sides. There are no hydrogen bonds between unlike species, so NH3 and H2O are hindered too much. In 5678 of our rev-vdW-DF2 calculations of a fragment or a saddle in a layer of another, made after this rule was chosen, the mean rise was 0.52 eV, and 0.80 eV by this rule, whose mean error was 0.50 eV (77% of the rises' mean size). 40% of those layers were of O, CO, Cl or F, and 75% on pure metals. A full layer can jam, since a step's products need their whole size in it, which can give a false lack of growth. Growth can be very sensitive to those sizes: making one residue 7% smaller cut one cycle's a hundredfold, and giving fragments that differ only in H their own sizes, in place of one, moved some onsets by over 200 K, in several functionals alike. The model also assumes that H crowds only H, that bare metal atoms crowd only each other, that a co-reactant's own O, N, halogen, Si, B, Al or Zn species crowd only each other (but for O beside a halide or oxide precursor), and that all the rest crowd each other. In DFT's layers those groups do crowd each other. The assumption stands in for a real layer's defects and for reactions on top of it, so the groups' amounts can add up to more than a real face holds. One further run has a single group. Where a layer was calculated in two cells, and its lone fragment binds more strongly in the wider one than in the narrower, that gain is left out, as is any smaller repulsion."}, "checks_against_measurements": ["This model missed our pass mark against published processes (70% of each outcome right, and temperatures within 50 K, better than guessing their median and 75% in order). So did an earlier version, whose cases guided its changes. It ran at its own doses, on flat faces, and is fitted to no case, but wasn't built blind to any. Growth counted, self-limited or not, at any temperature that the paper tried, unless one foreign solid stayed favoured. The figures are rev-vdW-DF2's. Its new cases are too few for a pass. Of 6 processes that grew the metal, it grew it in 3, but all of those are just old cases with one more dose. In 6 that grew an oxide or a nitride, it grew no metal, but nothing else either. For 7 precursors, its temperatures of decomposition were a mean 219 K from the published ones (42% of the absolute temperature; +162 K with its sign), or 120 K (23%; +40 K) if their carbon can become graphite, against 85 K for guessing their median. Many of the published ones are only upper bounds, and one is disputed. On the old cases, which are no test of the changes, it grew the metal in 19 of the 24 that did (RPBE in 4, and rev-vdW-DF2 in 2 if every adsorbate crowds every other), and wrongly in 3 of the 11 that didn't. It was off by 78 K (16%; +58 K) in 18 lowest reported temperatures of growth, against 47 K for guessing, and by 267 K (50%; +255 K) in 8 of decomposition, or 126 K (24%; +37 K) with graphite, against 86 K. Temperatures outside 50 to 650 °C count as those ends, and without graphite 9 of the 15 precursors didn't decompose below 650 °C. Most of the processes that grew the metal burn the ligands of Ru, Rh or Ir, and none confirms the model's growth from a chloride, or of a silicide or an aluminide.", "Against the tabulated enthalpies of 26 whole reactions of 12 precursors (halides, carbonyls and RuO₄), for each molecule of precursor, the mean absolute error was 1.57 eV (47% of the mean size) in rev-vdW-DF2, 1.59 (47%) in r²SCAN+rVV10, 1.94 (57%) in optB88-vdW and 1.76 (52%) in RPBE. Every one was too far uphill in every method, so the methods' spread doesn't show this error. VASP repeated three of them in all but RPBE, and was a further 0.05 to 0.36 eV uphill (2% to 13% of the error). In rev-vdW-DF2, 93 differences between them of over 0.3 eV (5.1 on average) were 15% off, and 95% had the right sign. So rev-vdW-DF2 missed our pass mark (0.5 eV and 15%). For 3 that burn two precursors' ligands, the mean absolute error was 5.53 eV (8.9% of the mean size) in rev-vdW-DF2, 4.46 (7.1%) in r²SCAN+rVV10, 5.67 (9.1%) in optB88-vdW and 4.88 (7.8%) in RPBE. So rev-vdW-DF2 missed our pass mark (the same).", "Against 15 barriers of small molecules on Ru, Rh, Ir and NiAl, derived from measurements (three are those of functionals that match molecular beams, one of them RPBE), the mean absolute error was 0.41 eV (46% of the mean size) in rev-vdW-DF2, 0.50 (55%) in r²SCAN+rVV10, 0.35 (39%) in optB88-vdW and 0.16 (18%) in RPBE. On average rev-vdW-DF2 put the 7 from the gas 0.56 eV (77%) too low, the 5 splittings on the surface 0.29 eV (31%) too low and the 3 recombinations 0.28 eV (22%) too high. In rev-vdW-DF2, 29 differences between them of over 0.2 eV (0.87 on average) were 58% off, and 86% had the right sign. So rev-vdW-DF2 missed our pass mark (0.2 eV and 25%, with differences under 50% off and 85% right in sign). RPBE met it. Trends between faces are barely tested. No measured case had a halogen, a precursor or a large ligand, or was on Mo or a silicide.", "Against 9 binding energies of H, O and small molecules on Ru, Rh and Ir, derived from measurements, the mean absolute error was 0.33 eV (29% of the mean size) in rev-vdW-DF2, 0.49 (43%) in r²SCAN+rVV10, 0.33 (29%) in optB88-vdW and 0.29 (25%) in RPBE. In rev-vdW-DF2, all of them were too strong. RPBE's error is mostly that of NH₃ and two alkanes, which it binds too weakly or not at all. In rev-vdW-DF2, 7 differences between them of over 0.2 eV (0.61 on average) were 25% off, and 100% had the right sign. So rev-vdW-DF2 missed our pass mark (0.2 eV and 25%, with differences under 50% off and 85% right in sign). Trends between faces are barely tested. No measured case had a halogen, a precursor or a large ligand, or was on Mo or a compound."], "this_network": {"fragments": 62, "steps": {"with a saddle": 84, "with no saddle on their lowest proposed path": 2, "with an estimated top": 2, "dropped, since a fragment of theirs falls apart by itself": 1}, "layers": 15}, "how_steps_are_given": "Each functional's list is the reaction energy and the barrier (electronic, in eV), and log10 of the rate constant per second at 200, 300 and 400 °C. All are for the bare face, and count from reactants that lie apart, so crowding changes them. A rate is the constant times each reactant's coverage, and a landing's is for one site at its dose's pressure. The bonds and the prefactor are rev-vdW-DF2's, and the prefactor goes with the electronic barrier at 300 °C. The lists of fastest steps rank only scissions, chosen transfers and desorption, and not additions or most other reverse steps, which may be faster.", "cycle": {"simulation": "rev-vdW-DF2's at 400 °C", "outcome": "no growth of NiSi2, with solid SiO2 favoured", "route": "A closed route for one unit of film, which doesn't run at any useful rate. It's pieced together from the commonest steps in any of that simulation's cycles, with a preference for taking up a co-reactant and for ordinary by-products.", "net": {"reaction": "Ni(acac)2(g) + 2 SiH4(g) → NiSi2(s) + 2 CH3C(O)CHCCH2(g) + 3 H2(g) + 2 H2O(g)", "electronic energy, and free energy at 200, 300 and 400 °C with each gas at 1 bar, in eV": {"rev-vdW-DF2": [1.96, -1.16, -1.77, -2.39], "r²SCAN+rVV10": [2.38, -0.74, -1.35, -1.97], "optB88-vdW": [2.4, -0.73, -1.34, -1.95], "RPBE": [1.71, -1.42, -2.03, -2.64]}, "agreement": "The functionals agree on the sign at 300 °C, where they differ by up to 0.69 eV, or 43% of its mean size.", "by_other_methods": {"about": "Enthalpy at 298 K, partly from measurement. The gases and the solid's free atoms are in each method, in Gaussians, with rev-vdW-DF2's vibrations. The atoms condense by their elements' measured enthalpies of sublimation (CRC Handbook, 2000), and a compound forms from its elements in rev-vdW-DF2. It has no spin–orbit coupling, whose lowering of a heavy atom would put deposition further downhill. No rate or simulation uses it. Against the tabulated enthalpies of 12 reductions of gaseous halides and oxides by H₂, the mean absolute error was 0.46 eV (20% of the mean size) in ωB97M-V, 0.55 (23%) in ωB97M(2) and 0.35 (15%) in CCSD(T). So ωB97M-V missed our pass mark (0.5 eV and 15%). On the 26 reactions by which the slabs' methods were checked, the mean absolute error was 0.72 eV (21% of the mean size) in ωB97M-V, 0.85 (25%) in ωB97M(2) and 0.32 (9.4%) in CCSD(T). On the 3 that burn ligands, the mean absolute error was 1.68 eV (2.7% of the mean size) in ωB97M-V, 1.68 (2.7%) in ωB97M(2) and 0.32 (2.1%) in CCSD(T) (on the 1 that gave a value). No scored case had Rh or Ir. The double hybrid ωB97M(2) can break down on Ni and Co complexes: it gives 4.0 eV for Ni(CO)4 → Ni + 4 CO, over twice CCSD(T)'s 1.9. No scored case had Co.", "enthalpy_at_25_°C_eV": {"CCSD(T)": 1.6, "ωB97M-V": 1.56, "ωB97M(2)": 2.26}}}, "doses": [{"dose": "Ni(acac)2", "sum": "Ni(acac)2(g) + 2 Si* → NiSi2(s) + 2 CH3C(O)CHCCH2(g) + H2(g) + 2 O*", "steps": [{"step": "Ni(acac)2(g) → Ni(acac)2*", "rev-vdW-DF2": [-1.79, 0.0, 3.7, 3.7, 3.6], "r²SCAN+rVV10": [-2.41, 0.0, 3.7, 3.7, 3.6], "optB88-vdW": [-1.97, 0.0, 3.7, 3.7, 3.6], "RPBE": [0.11, 0.11, -3.3, -2.9, -2.7]}, {"step": "Ni(acac)2* → Ni(acac)* + acac*", "note": "Its lowest proposed path only rose, with no saddle, so the barrier is a lower bound for that path.", "rev-vdW-DF2": [-1.74, 0.15, 9.5, 9.7, 9.9], "r²SCAN+rVV10": [-1.32, 0.25, 8.4, 8.8, 9.1], "optB88-vdW": [-1.65, 0.14, 9.6, 9.8, 9.9], "RPBE": [-1.58, 0.58, 4.9, 5.9, 6.6], "log10_prefactor": 11.0}, {"step": "Ni(acac)* → Ni* + acac*", "rev-vdW-DF2": [0.15, 0.26, 10.5, 11.0, 11.3], "r²SCAN+rVV10": [0.12, 0.28, 10.3, 10.8, 11.2], "optB88-vdW": [0.16, 0.24, 10.7, 11.1, 11.5], "RPBE": [-0.02, 0.14, 11.7, 12.0, 12.2], "bonds_at_the_saddle": "Ni–C 2.97 Å", "log10_prefactor": 13.3}, {"step": "acac* → CH3C(O)CHC(CH2)O* + H*", "times": "2", "rev-vdW-DF2": [0.02, 0.56, 7.3, 8.1, 8.7], "r²SCAN+rVV10": [-0.05, 0.58, 7.1, 8.0, 8.5], "optB88-vdW": [-0.05, 0.56, 7.4, 8.2, 8.7], "RPBE": [0.1, 0.72, 5.6, 6.7, 7.5], "bonds_at_the_saddle": "C–H 1.57 Å", "log10_prefactor": 13.1}, {"step": "CH3C(O)CHC(CH2)O* → CH3C(O)CHCCH2* + O*", "times": "2", "rev-vdW-DF2": [0.05, 0.63, 6.1, 7.2, 8.0], "r²SCAN+rVV10": [0.01, 0.73, 5.1, 6.4, 7.3], "optB88-vdW": [0.07, 0.57, 6.7, 7.7, 8.4], "RPBE": [0.12, 0.61, 6.4, 7.4, 8.2], "bonds_at_the_saddle": "C–O 2.19 Å", "log10_prefactor": 12.8}, {"step": "CH3C(O)CHCCH2* → CH3C(O)CHCCH2(g)", "times": "2", "rev-vdW-DF2": [2.82, 2.82, -9.1, -4.0, -0.4], "r²SCAN+rVV10": [3.18, 3.18, -13.0, -7.2, -3.2], "optB88-vdW": [2.82, 2.82, -9.1, -4.0, -0.5], "RPBE": [1.54, 1.54, 4.6, 7.3, 9.2], "log10_prefactor": 20.8}, {"step": "2 H* → H2*", "rev-vdW-DF2": [0.52, 1.32, 0.0, 2.3, 3.9], "r²SCAN+rVV10": [0.79, 1.58, -2.8, 0.0, 1.9], "optB88-vdW": [0.54, 1.36, -0.5, 1.9, 3.5], "RPBE": [0.45, 1.36, -0.5, 1.9, 3.5], "bonds_at_the_saddle": "H–H 1.08 Å", "log10_prefactor": 13.9}, {"step": "H2* → H2(g)", "rev-vdW-DF2": [0.05, 0.05, 11.3, 11.2, 11.1], "r²SCAN+rVV10": [0.04, 0.04, 11.4, 11.3, 11.2], "optB88-vdW": [0.06, 0.06, 11.1, 11.1, 11.0], "RPBE": [-0.02, 0.0, 12.0, 11.8, 11.6], "log10_prefactor": 11.6}, {"step": "Ni* → Ni(s)", "reaction_energy_eV": {"rev-vdW-DF2": 0.28, "r²SCAN+rVV10": 0.28, "optB88-vdW": 0.23, "RPBE": 0.4}}, {"step": "Ni(s) + Si* → NiSi(s)", "reaction_energy_eV": {"rev-vdW-DF2": -1.08, "r²SCAN+rVV10": -1.17, "optB88-vdW": -0.95, "RPBE": -0.95}}, {"step": "NiSi(s) + Si* → NiSi2(s)", "reaction_energy_eV": {"rev-vdW-DF2": -0.1, "r²SCAN+rVV10": -0.3, "optB88-vdW": 0.01, "RPBE": -0.04}}]}, {"dose": "SiH4", "sum": "2 SiH4(g) + 2 O* → 2 H2(g) + 2 H2O(g) + 2 Si*", "steps": [{"step": "SiH4(g) → SiH4*", "times": "2", "rev-vdW-DF2": [-0.21, 0.0, 5.2, 5.1, 5.1], "r²SCAN+rVV10": [-0.2, 0.0, 5.2, 5.1, 5.1], "optB88-vdW": [-0.26, 0.0, 5.2, 5.1, 5.1], "RPBE": [0.09, 0.09, 3.0, 3.4, 3.7]}, {"step": "SiH4* → SiH3* + H*", "times": "2", "rev-vdW-DF2": [-0.73, 0.81, 3.7, 5.1, 6.1], "r²SCAN+rVV10": [-0.96, 0.76, 4.3, 5.5, 6.5], "optB88-vdW": [-0.71, 0.89, 2.9, 4.5, 5.5], "RPBE": [-0.6, 0.96, 2.2, 3.8, 5.0], "bonds_at_the_saddle": "Si–H 1.74 Å", "log10_prefactor": 12.3}, {"step": "SiH3* → SiH2* + H*", "times": "2", "rev-vdW-DF2": [0.04, 0.74, 4.7, 6.0, 6.9], "r²SCAN+rVV10": [-0.04, 0.82, 3.8, 5.2, 6.3], "optB88-vdW": [0.12, 0.84, 3.6, 5.1, 6.1], "RPBE": [0.11, 0.83, 3.7, 5.1, 6.2], "bonds_at_the_saddle": "Si–H 1.59 Å", "log10_prefactor": 12.5}, {"step": "SiH2* → SiH* + H*", "times": "2", "rev-vdW-DF2": [-0.1, 0.39, 9.5, 10.1, 10.5], "r²SCAN+rVV10": [-0.14, 0.42, 9.1, 9.8, 10.3], "optB88-vdW": [-0.12, 0.42, 9.2, 9.9, 10.3], "RPBE": [-0.13, 0.37, 9.7, 10.3, 10.7], "bonds_at_the_saddle": "Si–H 1.98 Å", "log10_prefactor": 13.5}, {"step": "SiH* → Si* + H*", "times": "2", "note": "Its lowest proposed path only rose, with no saddle, so the barrier is a lower bound for that path.", "rev-vdW-DF2": [-0.28, 0.14, 11.8, 12.0, 12.2], "r²SCAN+rVV10": [-0.3, 0.19, 11.3, 11.6, 11.8], "optB88-vdW": [-0.32, 0.14, 11.8, 12.0, 12.2], "RPBE": [-0.33, 0.14, 11.8, 12.0, 12.1], "log10_prefactor": 13.2}, {"step": "2 H* → H2*", "times": "2", "values": "as above"}, {"step": "H2* → H2(g)", "times": "2", "values": "as above"}, {"step": "H* + O* → OH*", "times": "2", "rev-vdW-DF2": [-0.78, 0.72, 5.7, 6.9, 7.8], "r²SCAN+rVV10": [-0.86, 0.81, 4.8, 6.1, 7.1], "optB88-vdW": [-0.68, 0.81, 4.7, 6.1, 7.1], "RPBE": [-0.75, 0.88, 4.0, 5.5, 6.6], "bonds_at_the_saddle": "O–H 1.48 Å", "log10_prefactor": 13.3}, {"step": "OH* + H* → H2O*", "times": "2", "rev-vdW-DF2": [1.16, 1.65, -4.2, -1.2, 0.8], "r²SCAN+rVV10": [1.35, 1.85, -6.3, -3.0, -0.6], "optB88-vdW": [1.26, 1.77, -5.5, -2.4, -0.1], "RPBE": [1.13, 1.73, -5.1, -2.0, 0.2], "bonds_at_the_saddle": "O–H 1.32 Å", "log10_prefactor": 13.2}, {"step": "H2O* → H2O(g)", "times": "2", "rev-vdW-DF2": [0.26, 0.26, 12.7, 13.0, 13.1], "r²SCAN+rVV10": [0.35, 0.35, 11.8, 12.2, 12.5], "optB88-vdW": [0.25, 0.25, 12.9, 13.1, 13.1], "RPBE": [-0.05, 0.0, 13.0, 13.1, 13.1], "log10_prefactor": 15.3}]}]}, "competing_reactions": {"fastest_steps_of_each_reactant_and_ligand": {"Ni(acac)2*": [{"step": "Ni(acac)2* → Ni(acac)* + acac*", "values": "as above"}, {"step": "Ni(acac)2* → Ni(acac)2(g)", "rev-vdW-DF2": [1.79, 1.79, -0.3, 2.9, 5.2], "r²SCAN+rVV10": [2.41, 2.41, -6.9, -2.5, 0.6], "optB88-vdW": [1.97, 1.97, -2.2, 1.4, 3.9], "RPBE": [-0.11, 0.0, 13.0, 13.1, 13.1], "log10_prefactor": 18.7}, {"step": "Ni(acac)2* + H* → Ni(acac)* + Hacac*", "note": "Its top isn't a converged saddle, but is held where a learned potential's was.", "rev-vdW-DF2": [-1.5, 1.3, 2.9, 4.0], "r²SCAN+rVV10": [-0.99, 1.13, -1.0, 1.0, 2.4], "optB88-vdW": [-1.36, 0.95, 0.9, 2.5, 3.7], "RPBE": [-1.17, 1.44, -4.3, -1.7, 0.1], "log10_prefactor": 10.9}], "SiH4*": [{"step": "SiH4* → SiH4(g)", "rev-vdW-DF2": [0.21, 0.21, 12.0, 12.1, 12.2], "r²SCAN+rVV10": [0.2, 0.2, 12.0, 12.2, 12.3], "optB88-vdW": [0.26, 0.26, 11.4, 11.7, 11.9], "RPBE": [-0.09, 0.0, 13.0, 13.1, 13.1], "log10_prefactor": 14.0}, {"step": "SiH4* → SiH3* + H*", "values": "as above"}], "acac*": [{"step": "acac* → CH3C(O)CHC(CH2)O* + H*", "values": "as above"}]}, "the_precursor_alone": {"about": "One dose and purge of the precursor on the clean face at 400 °C, in rev-vdW-DF2's simulation.", "gases_given_off_less_taken_up_per_nm2": {"CH3C(O)CHCCH2(g)": 7.5, "Ni(acac)2(g)": -4.6, "H2(g)": 3.2, "CH3CCH(g)": 1.7, "C2H4(g)": 1.4, "C2H2(g)": 0.27, "H2O(g)": 0.0088}, "left_on_each_nm2": {"O*": 11, "Si*": 0.35}, "one_of_its_routes": "NiSi2(s) + Ni(acac)2(g) → 2 NiSi(s) + 2 CH3C(O)CHCCH2(g) + H2(g) + 2 O*", "steps": [{"step": "Ni(acac)2(g) → Ni(acac)2*", "values": "as above"}, {"step": "Ni(acac)2* → Ni(acac)* + acac*", "values": "as above"}, {"step": "Ni(acac)* → Ni* + acac*", "values": "as above"}, {"step": "acac* → CH3C(O)CHC(CH2)O* + H*", "times": "2", "values": "as above"}, {"step": "CH3C(O)CHC(CH2)O* → CH3C(O)CHCCH2* + O*", "times": "2", "values": "as above"}, {"step": "CH3C(O)CHCCH2* → CH3C(O)CHCCH2(g)", "times": "2", "values": "as above"}, {"step": "2 H* → H2*", "values": "as above"}, {"step": "H2* → H2(g)", "values": "as above"}, {"step": "Ni* → Ni(s)", "values": "as above"}, {"step": "NiSi2(s) → NiSi(s) + Si*", "times": "2", "reaction_energy_eV": {"rev-vdW-DF2": 0.1, "r²SCAN+rVV10": 0.3, "optB88-vdW": -0.01, "RPBE": 0.04}}, {"step": "1/2 Ni(s) + Si* → 1/2 NiSi2(s)", "times": "2", "reaction_energy_eV": {"rev-vdW-DF2": -0.59, "r²SCAN+rVV10": -0.73, "optB88-vdW": -0.47, "RPBE": -0.49}}]}, "by_thermodynamics": {"about": "Each reactant's most favourable overall reaction by itself or with the film, whatever its rate, among the calculated solids and this network's gases, by rev-vdW-DF2's free energy at 300 °C.", "Ni(acac)2": {"reaction": "13 NiSi2(s) + Ni(acac)2(g) → 14 NiSi(s) + 2 SiO2(s) + 10 SiC(s) + 7 H2(g)", "electronic energy, and free energy at 200, 300 and 400 °C with each gas at 1 bar, in eV": {"rev-vdW-DF2": [-15.15, -18.74, -19.17, -19.61], "r²SCAN+rVV10": [-15.16, -18.76, -19.19, -19.63], "optB88-vdW": [-16.66, -20.26, -20.69, -21.13], "RPBE": [-10.45, -14.05, -14.48, -14.92]}, "agreement": "The functionals agree on the sign at 300 °C, where they differ by up to 6.21 eV, or 34% of its mean size."}, "SiH4": {"reaction": "SiH4(g) → Si(s) + 2 H2(g)", "electronic energy, and free energy at 200, 300 and 400 °C with each gas at 1 bar, in eV": {"rev-vdW-DF2": [-0.24, -0.74, -0.84, -0.94], "r²SCAN+rVV10": [-0.18, -0.69, -0.78, -0.88], "optB88-vdW": [-0.2, -0.7, -0.8, -0.9], "RPBE": [0.0, -0.51, -0.6, -0.7]}, "agreement": "The functionals agree on the sign at 300 °C, where they differ by up to 0.24 eV, or 32% of its mean size."}}, "decomposition_in_the_gas": {"method": "Single points in Gaussian bases in our DFT code, on PBE0-D3(BJ) structures, for the single steps that a search with the learned potential OrbMol-v2 found likeliest. Saddles have transition-state theory's rates, and bonds that break without one a ceiling, from rejoining at every collision. The rates are for 10 Pa of the vapour in 100 Pa of N2, and are forward ones alone, so less is lost where the products rejoin. Surfaces, chains and routes of several steps aren't counted, and can be far faster. Against 5 measured rates of silanes' and aluminium alkyls' eliminations at high pressure, the rates were off by a mean factor of 18.1 in ωB97M-V, 19.8 in PBE0-D3(BJ) and 86.0 in r²SCAN-D4. As free-energy barriers, in ωB97M-V, 8 differences between them of over 0.2 eV (0.68 on average) were 29% off, and 100% had the right sign. So ωB97M-V missed our pass mark (tenfold, with differences under 50% off and 85% right in sign). No transition metal's rate was checked, nor the slowing at low pressure. These rates aren't in the simulation.", "Ni(acac)2": {"fastest_at_400_°C": "Ni(acac)2 → Ni(acac)(CH3) + CH3C(O)CHCO", "doubts": ["Some of these results are doubtful; see the notes after them."], "log10 of a ceiling on the calculated channels' forward rate per second at 200, 300 and 400 °C": {"ωB97M-V": [-10.2, -6.0, -3.0], "PBE0-D3(BJ)": [-9.4, -5.3, -2.4], "r²SCAN-D4": [-10.0, -4.3, -0.3], "ωB97M(2)": [-12.4, -6.2, -1.9], "CCSD(T)": [-10.5, -4.7, -0.6]}, "notes_on_the_results": {"doubts": ["The fastest channel, Ni(acac)2 → Ni(acac)(CH3) + CH3C(O)CHCO, needs a change of spin, so its real rate may be lower by many powers of ten.", "ωB97M-V's barrier of Ni(acac)2 → Ni(acac)(CH3) + CH3C(O)CHCO is 31 kJ/mol above CCSD(T)'s 192 (both electronic), so the main value is unsure."]}}, "SiH4": {"fastest_at_400_°C": "SiH4 → SiH2 + H2", "doubts": ["This molecule is one of the check's. At 837 °C and high pressure, ωB97M-V's rate for single molecules is 7.4 times too slow."], "log10 of the calculated channels' forward rate per second at 200, 300 and 400 °C": {"ωB97M-V": [-13.9, -9.4, -6.3], "PBE0-D3(BJ)": [-14.8, -10.2, -6.9], "r²SCAN-D4": [-15.2, -10.5, -7.2], "ωB97M(2)": [-14.9, -10.2, -7.0], "CCSD(T)": [-14.4, -9.8, -6.7]}}}}, "simulated_growth": {"about": "Simulated every 25 °C. Growth is the metal's atoms a nm² in the last cycle, and counts from 0.15. It's unlimited, as in chemical vapour deposition, if it's over 30 or if a dose of the precursor by itself still deposits over a quarter as much after 200 to 1,900 s of it, on the shared steps, which lack any traps or routes that this cycle's add. That deposit may then still be changing, by tenfold or more. What one reactant deposits otherwise is named at about that share, and etching is a net loss of the metal. Such rates assume an endless supply of gas. Self-limited growth needn't be saturated, since the cycle may clear the residues that stop a reactant by itself. A window is where growth is self-limited, the metal's share of the deposit is within 9 at.% of the film's, the precursor doesn't go on depositing with its residues, and no foreign solid is named. One is named only if it's favoured at the end of every dose (in unlimited growth, of the precursor's), among the elements and the incomplete set of compounds, nearly all binary, that were calculated. The face also has to hold over one atom a nm² of each of its foreign elements, even if only in whole ligands, so a solid may be favoured within a window too. Of several, the one that gains most for each of its atoms is named, though another may be more stable. All four functionals put every checked deposition from a halide, a carbonyl or RuO4 too far uphill, by about half of its enthalpy's mean size, so a lack of growth, or etching, may be false even where they agree.", "doubt": "The precursor's carbon has no sink in the model's main runs, so any that stays shuts the face, and limits the growth by assumption. A lack of deposition by the precursor alone, or a window's upper end, is therefore no sign that it's stable. In the other limit, if its carbon can also become graphite with no barrier, which may be too easy, the precursor alone still stops up to 650 °C in rev-vdW-DF2. Other residues, or fragments that don't reach bare C, can still shut the face, so that is no sign of stability either. Near or below the simulated amounts of O*, DFT's layers rebuild the face or react, so their saturation is unsure, and a real face may go on reacting.", "rev-vdW-DF2": {"outcomes": {"50 to 650 °C": "no growth of NiSi2, with solid SiO2 favoured"}, "°C": [100, 150, 200, 250, 300, 350, 400], "Ni in a cycle": [0.0055, 0.019, 0, 0, 0, 0, 0], "Si in a cycle": [0, 0.0086, 0.03, 0, 0, 0, 0], "Ni from the precursor alone, with no sink for its carbon": [0, 0.022, 0, 0, 0, 0, 0], "Ni from the precursor alone, if its residues can form solids, and its carbon graphite, with no barrier": [0, 0.022, 0, 0, 0, 0, 0], "still_changing_in_the_last_cycle": "150 and 225 °C", "C left in broken ligands by its first dose": [20, 21, 19, 5.0, 0.69, 0.46, 0.047], "at_400_°C_where_the_cycles_give_no_growth": {"left_on_each_nm2": {"Si*": 16, "O*": 11}, "most_limiting_step": "The face is still slowly filling with O, of which the doses remove less than they bring."}}, "r²SCAN+rVV10": {"outcomes": {"50 to 650 °C": "no growth of NiSi2, with solid SiO2 favoured"}, "°C": [100, 150, 200, 250, 300, 350, 400], "Ni in a cycle": [0, 0.012, 0, 0, 0, 0, 0], "Si in a cycle": [0, 0, 0.01, 0, 0, 0, 0], "Ni from the precursor alone, with no sink for its carbon": [0, 0.011, 0, 0, 0, 0, 0], "Ni from the precursor alone, if its residues can form solids, and its carbon graphite, with no barrier": [0, 0.011, 0, 0, 0, 0, 0], "still_changing_in_the_last_cycle": "200 and 250 °C", "C left in broken ligands by its first dose": [20, 18, 17, 17, 8.4, 0.58, 0.55], "at_400_°C_where_the_cycles_give_no_growth": {"left_on_each_nm2": {"Si*": 16, "O*": 11}, "most_limiting_step": "None was confirmed. Making SiH4* → SiH3* + H* ten times faster both ways raises the growth a few cycles later from 3.2e-06 to 5.5e-06, the most of 2 tried that pile up no residue, but that gain fades. Over the last 20 of 200 more cycles the mean growth is 1.2e-06 with that haste, and 1e-06 without. No other step was followed so long."}}, "optB88-vdW": {"outcomes": {"50 to 650 °C": "no growth of NiSi2, with solid SiO2 favoured"}, "°C": [100, 150, 200, 250, 300, 350, 400], "Ni in a cycle": [0.015, 0, 0, 0, 0, 0, 0], "Si in a cycle": [0, 0, 0, 0.047, 0, 0, 0], "Ni from the precursor alone, with no sink for its carbon": [0.014, 0, 0, 0, 0, 0, 0], "Ni from the precursor alone, if its residues can form solids, and its carbon graphite, with no barrier": [0.014, 0, 0, 0, 0, 0, 0], "still_changing_in_the_last_cycle": "125, 175 and 275 °C", "C left in broken ligands by its first dose": [20, 23, 17, 4.5, 0.56, 0.12, 0.0056], "at_400_°C_where_the_cycles_give_no_growth": {"left_on_each_nm2": {"Si*": 16, "O*": 11}, "most_limiting_step": "The face is still slowly filling with O, of which the doses remove less than they bring."}}, "RPBE": {"outcomes": {"50 to 650 °C": "no growth of NiSi2"}, "°C": [100, 150, 200, 250, 300, 350, 400], "Ni in a cycle": [0, 0, 0, 0, 0, 0, 0], "Si in a cycle": [0, 0, 0, 0, 0, 0, 0], "Ni from the precursor alone, with no sink for its carbon": [0, 0, 0, 0, 0, 0, 0], "Ni from the precursor alone, if its residues can form solids, and its carbon graphite, with no barrier": [0, 0, 0, 0, 0, 0, 0], "still_changing_in_the_last_cycle": "525 and 650 °C", "C left in broken ligands by its first dose": [0, 0, 0, 0, 0, 0, 0], "at_400_°C_where_the_cycles_give_no_growth": {"left_on_each_nm2": {"Si*": 1.5}, "most_limiting_step": "SiH4* → SiH3* + H*, in the dose and purge of SiH4. Its barrier on the bare face is 0.96 eV. Made ten times faster both ways, it raises the growth a few cycles later from 5.2e-07 to 5.5e-06, the most of 7 tried that pile up no residue. Over the last 20 of 200 more cycles the mean growth is 8.9e-06 with that haste, and 6.5e-07 without."}}, "rev-vdW-DF2, if every adsorbate crowds every other": {"50 to 650 °C": "no growth of NiSi2, with solid SiO2 favoured"}}, "one_simulated_cycle": {"about": "Cycle 100 of rev-vdW-DF2's simulation at 400 °C, on each nm². Only the largest amounts are given.", "doses": [{"dose": "Ni(acac)2", "gases_given_off_less_taken_up": {}, "left_after_its_purge": {"Si*": 16, "O*": 11}, "change_in_solids": {}}, {"dose": "SiH4", "gases_given_off_less_taken_up": {}, "left_after_its_purge": {"Si*": 16, "O*": 11}, "change_in_solids": {}}]}, "simulated_window_up_to_400_°C": {"rev-vdW-DF2": "none", "r²SCAN+rVV10": "none", "optB88-vdW": "none", "RPBE": "none", "agreement": "No functional has one.", "rev-vdW-DF2, if every adsorbate crowds every other": "none"}}